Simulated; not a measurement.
{"formula": "InPuBr5", "space_group": "P-1", "property": "relaxed structure and formation energy", "method": {"name": "r²SCAN+rVV10", "program": "dft", "known_error": "On compounds of Pa to Cm in our tests, with or without rVV10, it missed over 50 measured formation enthalpies by 0.07 to 0.08 eV per atom and 147 volumes by 2.2% on average."}, "notes": ["The values with spin–orbit coupling rest on a further run, with no atom moved and the spins started along c. All the others leave it out. With Pa to Cm we haven't tested the coupling's effect on the formation energy against measurement, and it can differ much between functionals and between programs.", "The hull is built from a list of measured and predicted phases of these elements, in the same method. Most of those were relaxed by a learned potential and then loosely by DFT, which in a few left the potential's cell as it was.", "In our tests the cohesive energies of Th to Cm missed by up to 1 eV per atom.", "The density takes Pu's mass number as 244.", "A label such as Pu1 counts that element's sites, in the structure's order.", "The formation energy is relative to fcc In, distorted δ-Pu (not its usual form, antiferromagnetic in r²SCAN+rVV10, unlike the real metal) and solid Br₂.", "Our list of phases has no other structure of this formula, so none was compared.", "A partly filled 5f shell has several states in r²SCAN, and a calculation can end in one that is up to 0.1 eV per atom above the lowest, with another gap and another ranking of the magnetic orders. An order of the 5f electrons can distort a crystal far more here than it really does: in our tests it strained a cubic one by 3.5%.", "The moments on plutonium are the spins alone, without the orbital moment, which opposes the spin and is usually as large or larger. The real moments on plutonium, and their order, may be quite different, or they may vanish. With five 5f electrons plutonium's real moment is about 1 μB at most, and with six it is zero, so a larger spin here doesn't mean a larger real moment.", "Plutonium has no stable isotope, so this crystal is radioactive.", "Its gap is called direct or indirect in the zone of the magnetic cell, which is twice as large as the crystal's primitive cell and folds its bands. r²SCAN puts the filled 5f levels of plutonium too high and the empty ones too low, so the real gap may be much wider than r²SCAN's, as it was by 1.5 to 2 eV in our tests of three dioxides.", "r²SCAN+rVV10 can choose the wrong magnetic order, or give one to a crystal that really has none."], "caution": "Some of these results are doubtful; see the notes after them.", "structure": {"cell": {"a": 6.831, "b": 7.07, "c": 10.422, "alpha": 98.91, "beta": 108.28, "gamma": 92.38}, "sites": [["In", "2i", 0.4185, 0.4773, 0.2949], ["Pu", "1a", 0, 0, 0], ["Pu", "1b", 0, 0, 0.5], ["Br", "2i", 0.0263, 0.1913, 0.2757], ["Br", "2i", 0.1916, 0.6954, 0.1121], ["Br", "2i", 0.2216, 0.3282, 0.6976], ["Br", "2i", 0.3533, 0.7778, 0.516], ["Br", "2i", 0.4033, 0.2059, 0.0737]], "relaxed_in": "r²SCAN+rVV10", "before_relaxation": {"source": "a guess, made by putting other elements into a known structure and scaling its cell", "space_group": "C2/c", "cell": {"a": 13.107, "b": 9.196, "c": 11.321, "beta": 113.74}, "sites": [["In", "4e", 0, 0.4672, 0.25], ["Pu", "4a", 0, 0, 0], ["Br", "4e", 0, 0.0695, 0.25], ["Br", "8f", 0.068, 0.2839, 0.9961], ["Br", "8f", 0.2153, 0.0897, 0.6167]]}}, "values": {"formation_energy_eV_per_atom": -1.342, "energy_above_hull_meV_per_atom": 159, "cohesive_energy_eV_per_atom": 3.31, "band_gap_eV": 0.09, "gap_is_direct": true, "least_direct_gap_eV": 0.09, "density_g_per_cm3": 5.36, "volume_Å3_per_atom": 33.57, "magnetic_order": "antiferromagnetic", "kind_of_order_is_decided_in_this_method": false, "net_moment_μB_per_formula_unit": 0.0, "formation_energy_with_spin_orbit_eV_per_atom": -1.321, "band_gap_with_spin_orbit_eV": 0.0, "dimensions_of_bonding": 3, "is_polar": false, "nearest_neighbours_Å": {"In–Br": 2.73, "Pu–Br": 2.79}, "neighbours": {"In": "6 Br at 2.73 to 3.22 Å [InBr₆ octahedron, uneven bonds, angles 79 to 96°]", "Pu1": "6 Br (2 at 2.79, 2 at 2.88 and 2 at 2.93 Å) [PuBr₆ octahedron, angles 82 to 98°]", "Pu2": "6 Br (2 at 2.86, 2 at 2.91 and 2 at 2.92 Å) [PuBr₆ octahedron, angles 83 to 97°]", "Br1": "2 Pu at 2.92 and 2.93 Å (126° apart) and 1 In at 3.22 Å", "Br2, Br3 and Br5": "1 In at 2.73 to 2.77 Å and 1 Pu at 2.79 to 2.88 Å", "Br4": "1 Pu at 2.91 Å and 2 In at 3.00 and 3.04 Å"}, "lowest_mixture_of_other_formulas": [{"formula": "PuBr3", "space_group": "C2/m", "share_of_atoms": 0.571, "formation_energy_eV_per_atom": -1.936, "structure_is_from": "the Materials Project"}, {"formula": "InBr3", "space_group": "C2/m", "share_of_atoms": 0.238, "formation_energy_eV_per_atom": -1.007, "structure_is_from": "the Materials Project"}, {"formula": "In7Br9", "space_group": "Pa-3", "share_of_atoms": 0.191, "formation_energy_eV_per_atom": -0.812, "structure_is_from": "the Materials Project"}], "energy_above_that_mixture_meV_per_atom": 159}, "notes_on_the_results": {"notes": ["DFT reaches this structure both by itself and after a learned potential has taken the relaxation's first steps. No distortion of lower symmetry was looked for, except any that an order of spins or orbitals brings, so the crystal may be unstable against one.", "The crystal's relaxation began in space group C2/c with 14 atoms in the primitive cell, and didn't keep that symmetry.", "Through its 6 Br, In shares edges with 1 In and 1 Pu, and corners with 5 Pu. Through its 6 Br, Pu1 shares edges with 2 In, and corners with 2 In and 2 Pu (Pu–Br–Pu 126°). Through its 6 Br, Pu2 shares corners with 8 In and 2 Pu (Pu–Br–Pu 126°).", "The magnetic order is undecided, since the lowest states are too close to rank with confidence.", "Against the structure on which the magnetic orders were first compared, the lowest one's relaxation strains the crystal by up to 6.8% and shifts atoms by up to 0.99 Å.", "With spin–orbit coupling any gap is at most 0.02 eV."]}, "run_times": {"relaxation_and_ground_state": ["The learned potential PET-OMat, first guess at the structure, which DFT may not use (14 atoms): 13 s on 4 vCPUs (AMD EPYC).", "r²SCAN+rVV10 single point, 2 runs (14 atoms, 18 k-points, spin-polarised): 13 to 15 min each on 4 vCPUs (Intel Xeon).", "r²SCAN+rVV10 single point, 31 runs (spin-polarised): from 43 s (14 atoms, 48 k-points, light settings) to 9.9 min (28 atoms, 120 k-points) on 16 vCPUs, summing to 90 min.", "r²SCAN+rVV10 single point (28 atoms, 120 k-points, spin-polarised): 32 min on 32 vCPUs (Intel Xeon).", "r²SCAN+rVV10 relaxation, with its SCF unconverged, 5 runs (spin-polarised): from 69 s (14 atoms, 18 k-points) to 18 min (28 atoms, 24 k-points) on 16 vCPUs, summing to 36 min.", "r²SCAN+rVV10 relaxation, 13 runs (spin-polarised): from 97 s (14 atoms, 30 k-points, 2 steps) to 36 min (14 atoms, 45 k-points, 20 steps) on 16 vCPUs, summing to 2.6 h.", "r²SCAN+rVV10 relaxation, 3 runs (spin-polarised): from 40 min (14 atoms, 75 k-points, 16 steps) to 81 min (28 atoms, 60 k-points, 8 steps) on 32 vCPUs (Intel Xeon), summing to 2.7 h.", "r²SCAN+rVV10 relaxation, unconverged (28 atoms, 24 k-points, spin-polarised, 31 steps): 53 min on 16 vCPUs (Intel Xeon).", "r²SCAN+rVV10 single point, with its SCF unconverged (28 atoms, 120 k-points, spin-polarised): 20 min on 16 vCPUs (Intel Xeon).", "r²SCAN+rVV10 single point with band energies, 4 runs (28 atoms, spin-polarised): from 4.4 min (36 k-points, bands at 13 k-points) to 15 min (120 k-points, bands at 15 k-points) on 16 vCPUs, summing to 32 min.", "r²SCAN+rVV10+SOC single point with band energies (28 atoms, 36 k-points, bands at 13 k-points): 28 min on 16 vCPUs (AMD EPYC).", "Together these used 216 vCPU-hours."]}}